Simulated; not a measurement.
{"formula": "TiRuGe", "space_group": "P-62m", "property": "relaxed structure and formation energy", "method": {"name": "r²SCAN", "program": "dft", "known_error": "On alloys and other crystals with few anions or none in our tests, it missed measured formation enthalpies by 0.05 eV per atom and volumes by 1.5% on average. Its competing phases and elements may have used any of our builds. Put on one zero, their energies agreed within 0.13 meV per atom in nine of ten, but about one magnetic run in fifty ended in another state."}, "notes": ["A learned potential took the relaxation's first steps, and DFT finished it. No distortion of lower symmetry was looked for, except any that an order of spins or orbitals brings, so the crystal may be unstable against one.", "The hull is built from a list of measured and predicted phases of these elements, in the same method. Most of those were relaxed by a learned potential and then loosely by DFT, which in a few left the potential's cell as it was.", "In our tests the cohesive energies of 22 transition metals missed by 0.4 eV per atom on average, and a compound carries its elements' errors in proportion.", "The states at the Fermi level are averaged over about 0.1 eV.", "A label such as Ge1 counts that element's sites, in the structure's order.", "The formation energy is relative to ω-Ti (lower in r²SCAN than its usual form), hcp Ru and diamond Ge."], "structure": {"cell": {"a": 6.55, "c": 3.615}, "sites": [["Ti", "3f", 0.4174, 0, 0], ["Ru", "3g", 0.7491, 0, 0.5], ["Ge", "1a", 0, 0, 0], ["Ge", "2d", "1/3", "2/3", 0.5]], "relaxed_in": "r²SCAN", "before_relaxation": {"source": "a calculated one from the Alexandria database", "space_group": "P-62m", "cell": {"a": 6.599, "c": 3.63}, "sites": [["Ti", "3f", 0.4163, 0, 0], ["Ru", "3g", 0.7486, 0, 0.5], ["Ge", "1a", 0, 0, 0], ["Ge", "2d", "1/3", "2/3", 0.5]]}}, "values": {"formation_energy_eV_per_atom": -0.675, "energy_above_hull_meV_per_atom": 55, "cohesive_energy_eV_per_atom": 5.63, "band_gap_eV": 0.0, "states_at_fermi_level_per_eV_per_atom": 0.6, "unenhanced_sommerfeld_coefficient_mJ_per_K2_per_mol_of_atoms": 1.41, "density_g_per_cm3": 8.22, "volume_Å3_per_atom": 14.93, "magnetic_order": "none", "dimensions_of_bonding": 3, "is_polar": false, "nearest_neighbours_Å": {"Ru–Ge": 2.44, "Ti–Ge": 2.67}, "neighbours": {"Ti": "5 Ge (4 at 2.67 and 1 at 2.73 Å), 6 Ru (2 at 2.83 and 4 at 2.99 Å) and 4 Ti at 3.41 Å", "Ru": "4 Ge (2 at 2.44 and 2 at 2.50 Å), 6 Ti (2 at 2.83 and 4 at 2.99 Å) and 2 Ru at 2.85 Å", "Ge1": "6 Ru at 2.44 Å and 3 Ti at 2.73 Å", "Ge2": "3 Ru at 2.50 Å and 6 Ti at 2.67 Å"}, "shortest_distances_of_other_pairs_Å": {"Ge–Ge": 3.62}, "lowest_mixture_of_other_formulas": [{"formula": "Ru2TiGe", "space_group": "Fm-3m", "share_of_atoms": 0.667, "formation_energy_eV_per_atom": -0.764, "structure_is_from": "the Materials Project"}, {"formula": "Ti5Ge4", "space_group": "Pnma", "share_of_atoms": 0.3, "formation_energy_eV_per_atom": -0.737, "structure_is_from": "the Materials Project"}, {"formula": "Ge", "share_of_atoms": 0.033}], "energy_above_that_mixture_meV_per_atom": 55}, "notes_on_the_results": {"notes": ["Another structure of this formula, one from the Materials Project in space group Ima2, lies 48 meV per atom below the crystal. That structure has a formation energy of −0.723 eV per atom and 14.8 Å³ per atom, and is listed with 18 atoms in its primitive cell. On its own mesh of k-points, that structure's gap is zero in r²SCAN. The Materials Project or the COD lists a sample in that space group.", "The relaxed crystal is itself among the listed phases, one built by analogy with a form of HfRuGe.", "No lower state came from starting with parallel or opposed spins."]}, "run_times": {"relaxation_and_ground_state": ["The learned potential PET-MAD, first guess at the structure, which DFT may not use (9 atoms): 12 s on 4 vCPUs (AMD EPYC).", "r²SCAN single point, 9 runs: from 7 s (9 atoms, 360 k-points, light settings) to 34 s (9 atoms, 896 k-points) on 4 vCPUs (Intel Xeon), summing to 3.6 min.", "r²SCAN single point, 3 runs (18 atoms, 180 k-points, spin-polarised, light settings): 30 to 49 s each on 16 vCPUs (Intel Xeon), summing to 1.9 min.", "r²SCAN relaxation (9 atoms, 396 k-points, 6 steps): 30 s on 4 vCPUs (Intel Xeon).", "r²SCAN relaxation (9 atoms, 896 k-points, 4 steps): 13 s on 16 vCPUs (AMD EPYC).", "r²SCAN single point with band energies (9 atoms, 396 k-points, bands at 148 k-points): 32 s on 4 vCPUs (Intel Xeon).", "Together these used 54 vCPU-minutes."]}}